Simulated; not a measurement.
{"formula": "Cs3Re2OCl10", "space_group": "I4/mmm", "property": "relaxed structure and formation energy", "method": {"name": "r²SCAN+rVV10", "program": "dft", "known_error": "On compounds with a large volume per atom in our tests, it missed measured formation enthalpies by 0.06 eV per atom and volumes by 1.7% on average. Its competing phases and elements may have used one too. Put on one zero, their energies agreed within 0.13 meV per atom in nine of ten, but about one magnetic run in fifty ended in another state."}, "notes": ["A learned potential took the relaxation's first steps, and DFT finished it. No distortion of lower symmetry was looked for, except any that an order of spins or orbitals brings, so the crystal may be unstable against one.", "The values with spin–orbit coupling rest on a further run, with no atom moved and the spins started along c. All the others leave it out.", "The hull is built from a list of measured and predicted phases of these elements, in the same method. Most of those were relaxed by a learned potential and then loosely by DFT, which in a few left the potential's cell as it was.", "In our tests the cohesive energies of 22 transition metals missed by 0.4 eV per atom on average, and a compound carries its elements' errors in proportion.", "A label such as Cs1 counts that element's sites, in the structure's order.", "The formation energy is relative to bcc Cs, hcp Re, O₂ molecules and Cl₂ molecules.", "Our list of phases has no other structure of this formula, so none was compared.", "Its gap is called direct or indirect in the zone of the magnetic cell, which is twice as large as the crystal's primitive cell and folds its bands.", "Without a U, the gap in r²SCAN+rVV10 of a compound with moments on an open d shell can be several times too narrow.", "The magnetic orders were compared without spin–orbit coupling, which is strong on Re, and can change which is lowest.", "r²SCAN+rVV10 can choose the wrong magnetic order, or give one to a crystal that really has none."], "caution": "Some of these results are doubtful; see the notes after them.", "structure": {"cell": {"a": 7.38, "c": 17.305}, "sites": [["Cs", "2a", 0, 0, 0], ["Cs", "4d", 0, 0.5, 0.25], ["Re", "4e", 0, 0, 0.3938], ["O", "2b", 0, 0, 0.5], ["Cl", "4e", 0, 0, 0.2555], ["Cl", "16m", 0.2257, 0.2257, 0.3891]], "relaxed_in": "r²SCAN+rVV10", "before_relaxation": {"source": "a measured one from the Crystallography Open Database", "space_group": "I4/mmm", "cell": {"a": 7.393, "c": 17.51}, "sites": [["Cs", "2a", 0, 0, 0], ["Cs", "4d", 0, 0.5, 0.25], ["Re", "4e", 0, 0, 0.3954], ["O", "2b", 0, 0, 0.5], ["Cl", "4e", 0, 0, 0.2595], ["Cl", "16m", 0.2245, 0.2245, 0.3895]]}}, "values": {"formation_energy_eV_per_atom": -1.616, "energy_above_hull_meV_per_atom": 45, "cohesive_energy_eV_per_atom": 3.76, "band_gap_eV": 0.3, "gap_is_direct": true, "least_direct_gap_eV": 0.3, "density_g_per_cm3": 4.02, "volume_Å3_per_atom": 29.45, "magnetic_order": "antiferromagnetic", "kind_of_order_is_decided_in_this_method": true, "net_moment_μB_per_formula_unit": 0.0, "formation_energy_with_spin_orbit_eV_per_atom": -1.612, "band_gap_with_spin_orbit_eV": 0.31, "dimensions_of_bonding": 3, "is_polar": false, "nearest_neighbours_Å": {"Re–O": 1.84, "Re–Cl": 2.36, "Cs–Cl": 3.45}, "neighbours": {"Cs1": "8 Cl at 3.45 Å [CsCl₈ cube]", "Cs2": "12 Cl (8 at 3.56 and 4 at 3.69 Å) [CsCl₁₂ cuboctahedron]", "Re": "1 O at 1.84 Å and 5 Cl (4 at 2.36 and 1 at 2.39 Å) [ReOCl₅ octahedron]", "O": "2 Re at 1.84 Å (180° apart)", "Cl1": "1 Re at 2.39 Å and 4 Cs at 3.69 Å", "Cl2": "1 Re at 2.36 Å and 3 Cs (1 at 3.45 and 2 at 3.56 Å)"}, "shortest_distances_of_other_pairs_Å": {"Re–Re": 3.68}, "lowest_mixture_of_other_formulas": [{"formula": "Cs2ReCl6", "space_group": "Fm-3m", "share_of_atoms": 0.844, "formation_energy_eV_per_atom": -1.718, "structure_is_from": "the Materials Project"}, {"formula": "ReOCl4", "space_group": "P2_1/c", "share_of_atoms": 0.094, "formation_energy_eV_per_atom": -1.069, "structure_is_from": "the Materials Project"}, {"formula": "ReO3", "space_group": "Im-3", "share_of_atoms": 0.062, "formation_energy_eV_per_atom": -1.776, "structure_is_from": "the Materials Project"}], "energy_above_that_mixture_meV_per_atom": 45}, "measured": ["Measured at an unlisted temperature: a = 7.393 Å and c = 17.510 Å (Lis and Jeżowska-Trzebiatowska, Acta Crystallographica B 32, 867, 1976; COD 2107383). The relaxed volume is 1.5% smaller. In the measured cell, the relaxed fractional coordinates put every atom within 0.07 Å of its measured place.", "Measured: volume 29.91 Å³/atom (diffraction)."], "notes_on_the_results": {"notes": ["Through its 1 O and 5 Cl, Re shares a corner with 1 Re (Re–O–Re 180°). That count leaves out Cs.", "The relaxed crystal is itself among the listed phases, one from the Materials Project, and the Materials Project or the COD lists a sample in its space group.", "A distortion to a lower symmetry shifts atoms by up to 0.03 Å, which is averaged out in the structure that is given. Before that averaging, half of Re has 1 O at 1.88 Å and half has 1 O at 1.80 Å.", "Spin–orbit coupling changes the gap by at most a third, and on average narrows the direct gaps by under a third of the least one, so the bands are taken not to be inverted by it. Its band edges weren't searched for again with spin–orbit coupling, so its gap with that may be too wide."]}, "run_times": {"relaxation_and_ground_state": ["r²SCAN+rVV10 single point, 4 runs (16 atoms, spin-polarised): from 31 s (36 k-points, light settings) to 62 s (3×3×3 k-mesh) on 4 vCPUs (AMD EPYC), summing to 3.1 min.", "r²SCAN+rVV10 single point, 4 runs (spin-polarised): from 17 s (16 atoms, 4×4×4 k-mesh, light settings) to 51 s (16 atoms, 200 k-points) on 16 vCPUs (AMD EPYC), summing to 2.0 min.", "r²SCAN+rVV10 relaxation, 2 runs (16 atoms, 75 k-points, spin-polarised): 2.3 min (8 steps) and 3.0 min (6 steps) on 16 vCPUs (AMD EPYC).", "r²SCAN+rVV10 single point, 6 runs (16 atoms, light settings): from 12 s (36 k-points) to 30 s (36 k-points, spin-polarised) on 4 vCPUs (AMD EPYC), summing to 2.2 min.", "r²SCAN+rVV10 single point, 16 runs (spin-polarised): from 8 s (16 atoms, 45 k-points, light settings) to 64 s (32 atoms, 64 k-points) on 16 vCPUs (AMD EPYC), summing to 6.2 min.", "r²SCAN+rVV10 relaxation, 11 runs (spin-polarised): from 16 s (16 atoms, 75 k-points, 2 steps) to 62 s (32 atoms, 3×3×3 k-mesh, 4 steps) on 16 vCPUs (AMD EPYC), summing to 6.2 min.", "r²SCAN+rVV10 single point with band energies, 3 runs (32 atoms, spin-polarised): from 33 s (16 k-points, bands at 9 k-points) to 89 s (64 k-points, bands at 32 k-points) on 16 vCPUs (AMD EPYC), summing to 3.4 min.", "r²SCAN+rVV10+SOC single point with band energies (32 atoms, 16 k-points, bands at 9 k-points): 8.9 min on 16 vCPUs (AMD EPYC).", "Together these used 8.9 vCPU-hours."]}}